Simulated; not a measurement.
{"formula": "RbKNbBr6", "space_group": "P-31c", "property": "effective masses", "method": {"name": "r²SCAN+rVV10 without spin–orbit coupling or phonons, as the bare bands' conductivity masses, averaged over each edge's carriers at 300 K", "program": "The DFT code and BoltzTraP2 26.3.1"}, "notes": ["A carrier's mass is the harmonic mean over directions.", "The distance to the next band is the least at one k-point, among the states within 0.1 eV of the edge.", "The masses are averaged over magnetic domains.", "A density-of-states mass is that of one band with both spins which would hold as many carriers.", "The moments are held in their order, which a real crystal may have lost at 300 K. Another order, even of nearly the same energy, can halve or double a heavy mass.", "The remaining notes are on the crystal's structure and ground state.", "Without a U, the gap in r²SCAN+rVV10 of a compound with moments on an open d shell can be several times too narrow.", "r²SCAN+rVV10 can choose the wrong magnetic order, or give one to a crystal that really has none."], "caution": "Some of these results are doubtful; see the notes after them.", "values": {"electron_mass_mₑ": 8.3, "electron_masses_by_direction_mₑ": {"in the ab plane": 8.7, "along c": 7.5}, "electron_density_of_states_mass_mₑ": 4.1, "effective_density_of_conduction_states_at_300_K_per_cm3": 2e+20, "conduction_bottom_at": "Γ", "distance_to_the_next_conduction_band_of_its_spin_eV": 0.0, "distance_to_the_conduction_bottom_of_the_other_spin_eV": 0.46, "hole_mass_mₑ": 6.5, "hole_masses_by_direction_mₑ": {"in the ab plane": 7.5, "along c": 5.0}, "hole_density_of_states_mass_mₑ": 3.9, "effective_density_of_valence_states_at_300_K_per_cm3": 1.9e+20, "valence_top_at": "M", "distance_to_the_next_valence_band_of_its_spin_eV": 0.0, "distance_to_the_valence_top_of_the_other_spin_eV": 1.72}, "structure": {"cell": {"a": 7.875, "c": 12.477}, "sites": [["Rb", "2b", 0, 0, 0], ["K", "2c", "1/3", "2/3", 0.25], ["Nb", "2d", "2/3", "1/3", 0.25], ["Br", "12i", 0.0637, 0.4033, 0.6293]], "relaxed_in": "r²SCAN+rVV10", "starting_structure": "a calculated one from the Alexandria database"}, "ground_state": {"method": "r²SCAN+rVV10", "program": "dft", "energy_above_hull_meV_per_atom": 79, "magnetic_order": "ferromagnetic", "kind_of_order_is_decided_in_this_method": false}, "notes_on_the_results": {"notes": ["The gap of these bands, 0.42 eV, is well under HSE06's, 1.50, so their edges may be other states than the real ones, or have other shapes.", "The remaining notes are on the crystal's structure and ground state.", "The magnetic order is undecided, since the lowest states are too close to rank with confidence. The spins lie 7.7 Å or more apart and hardly couple, so they would be paramagnetic at all but the lowest temperatures.", "A distortion to a lower symmetry strains the crystal by up to 0.2% and shifts atoms by up to 0.04 Å, which is averaged out in the structure that is given."], "on_the_method": {"known_error": "We have no test on magnets or on bands as narrow as its electrons' and holes', whose masses depend strongly on the functional, and whose real carriers often hop as small polarons."}}, "run_times": {"this_property": ["r²SCAN+rVV10 single point with band energies, 5 runs (18 atoms, 60 k-points, spin-polarised): from 29 s (bands at 28 k-points) to 1.9 min (bands at 320 k-points) on 16 vCPUs, summing to 6.5 min.", "BoltzTraP2, band interpolation and Boltzmann transport (18 atoms, 8 bands, 249 irreducible k-points): 4 s on 4 vCPUs (Intel Xeon).", "Together these used 1.8 vCPU-hours."]}}